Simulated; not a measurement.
{"formula": "NiSb", "space_group": "P6_3/mmc", "property": "surface energy and work function", "of": {"face": "(0 0 0 1)", "terminations": ["Sb, with Ni at 1.28 Å beneath it as cut", "Ni, with Sb at 1.28 Å beneath it as cut"]}, "method": {"name": "r²SCAN on a slab", "program": "dft", "known_error": "In our r²SCAN tests, work functions were 0.2 eV too low on average and up to 0.7 (37 faces of 16 crystals), and five elements' mean surface energies within 21% of measurement; compounds' are untested."}, "notes": ["The slab has no spin, so any moment that Ni would take up at the face is left out.", "The surface stress is rough: in our test on one face of a metal, it went from 0.8 to 1.9 N/m with the mesh and the thickness.", "The cut breaks 22.4 Ni–Sb (2.61 Å) and 7.5 Ni–Ni (2.56 Å) bonds per nm², for the two new faces together.", "The slab's two sides differ, so its energy and stress are their means, and any pair of numbers is in the order of the terminations.", "The slab is bare and stoichiometric. A learned potential (PET-OMat) chose its cut and starting positions, from which r²SCAN relaxed it, with its middle held. A reconstruction may have been missed, and no other thickness was tried.", "The values leave out spin–orbit coupling."], "values": {"mean_surface_energy_J_per_m2": 1.3, "work_function_eV": [4.76, 4.41], "mean_tensile_surface_stress_averaged_over_directions_N_per_m": 1.8, "outer_atoms_move_out_from_slab_middle_A": [{"Sb": -0.02}, {"Ni": -0.15}]}, "structure": {"cell": {"a": 3.931, "c": 5.12}, "sites": [["Ni", "2a", 0, 0, 0], ["Sb", "2c", "1/3", "2/3", 0.25]], "relaxed_in": "r²SCAN", "starting_structure": "a measured one from the Crystallography Open Database", "slab": {"atoms": 12, "thickness_A": 15.4, "surface_cell": {"a": 3.93, "b": 3.93, "gamma": 120.0}}}, "ground_state": {"method": "r²SCAN", "program": "dft", "energy_above_hull_meV_per_atom": 0, "magnetic_order": "none"}, "notes_on_the_results": {"notes": ["Another cut of this face gives 1.28 J/m²."]}, "run_times": {"this_property": ["The learned potential PET-OMat, first guess at the structure, which DFT may not use (4 atoms): 8 s on 4 vCPUs (AMD EPYC).", "The learned potential PET-OMat, screening and relaxations of candidate slabs, 4 runs (at most 112 atoms): from 24 s (1 face) to 2.2 min (13 faces) on 16 vCPUs (AMD EPYC), summing to 3.9 min.", "r²SCAN relaxation in a fixed cell, 5 runs (cell with vacuum): from 15 s (12 atoms, 100 k-points, 3 steps) to 1.9 min (48 atoms, 30 k-points, 4 steps) on 16 vCPUs (AMD EPYC), summing to 5.6 min.", "r²SCAN single point, 6 runs: from 17 s (8 atoms, 1,456 k-points) to 2.2 min (24 atoms, 196 k-points, cell with vacuum) on 16 vCPUs (AMD EPYC), summing to 6.8 min.", "r²SCAN single point, 4 runs: from 11 s (4 atoms, 2,548 k-points) to 1.7 min (4 atoms, 4,508 k-points) on 4 vCPUs (AMD EPYC), summing to 3.1 min.", "Together these used 4.5 vCPU-hours.", "These runs were for 5 cuts of its faces together."]}}